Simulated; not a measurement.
{"series": "Capture at the (+1/0) level of V_Si in 4H-SiC, alone and with a neighbouring defect", "what_changes": "the neighbour", "about": "These values are gathered from the members' own records, and the series may have further members that aren't given here. A pair of members is compared in the methods that have both. The methods disagree on it if two put it in opposite orders, each by more than any stated margin, and it's otherwise too close to tell if one is within that margin. Signs are counted likewise. A percentage is null where the mean size is within the margin. Agreement between methods doesn't show that they're right.", "quantities": [{"quantity": "the level above the valence band, in eV", "methods_and_checks": ["DFT, in supercells of 120 to 224 sites, with the screened hybrid HSE06, r²SCAN with 1/ε∞ of exact exchange (DD-r²SCAN), the middle-range hybrid HISS and plain r²SCAN. Each has its own band edges and its own curves, along the line between the two charges' minima. A small v is a vacancy. HSE06's levels passed their lab check, missing 55 measured ones, mostly in Si, Ge and GaN, by 0.13 eV on average (10% of the gap), while HISS's and r²SCAN's failed it. HSE06's differences within a host missed by 0.14 eV, nearly their own mean size, its only three in oxides were about 0.4 eV too shallow, and no gate oxide or silicon nitride was checked."], "members": [{"member": "V_Si", "note": "It lies on the quasi-cubic site of Si.", "DD-r²SCAN": 1.2, "HISS": 1.0, "r²SCAN": 0.98}, {"member": "V_Si–v_C", "note": "It lies on the hexagonal site of C and the hexagonal site of Si. Its own record has further notes.", "HSE06": 1.48, "DD-r²SCAN": 1.62, "HISS": 1.86}, {"member": "V_Si–v_Si", "note": "It lies on the hexagonal site of Si and the quasi-cubic site of Si. Its own record has further notes. It's outside the gap in r²SCAN. The search for starts, in HSE06 or r²SCAN, met a state well under its own lowest V_Si–v_Si(+1), at this charge or another, in which the host had rearranged further or another defect had formed. That state wasn't taken as a start. The search for starts, in HSE06 or r²SCAN, met a state well under its own lowest V_Si–v_Si(0), at this charge or another, in which the host had rearranged further or another defect had formed. That state wasn't taken as a start.", "HSE06": 0.07, "DD-r²SCAN": 0.31, "HISS": 0.11, "r²SCAN": -0.1}, {"member": "V_Si–H_i", "note": "It lies on the quasi-cubic site of Si.", "HSE06": 1.25, "DD-r²SCAN": 1.33, "HISS": 1.27, "r²SCAN": 1.05}, {"member": "C_Si–V_Si", "note": "It lies on the quasi-cubic site of Si and the quasi-cubic site of Si.", "DD-r²SCAN": 1.09, "r²SCAN": 0.86}, {"member": "Mg_Si–V_Si", "note": "It lies on the hexagonal site of Si and the quasi-cubic site of Si.", "HSE06": 0.33, "HISS": 0.5, "r²SCAN": 0.07}, {"member": "Si_C–V_Si", "note": "It lies on the quasi-cubic site of C and the quasi-cubic site of Si.", "HSE06": 1.35, "DD-r²SCAN": 1.47, "HISS": 1.38, "r²SCAN": 1.18}, {"member": "P_C–V_Si", "note": "It lies on the quasi-cubic site of C and the quasi-cubic site of Si.", "HSE06": 1.51, "DD-r²SCAN": 1.6, "HISS": 1.57}, {"member": "P_Si–V_Si", "note": "It lies on the quasi-cubic site of Si and the quasi-cubic site of Si.", "HSE06": 1.5, "DD-r²SCAN": 1.58, "HISS": 1.51, "r²SCAN": 1.3}, {"member": "S_C–V_Si", "note": "It lies on the quasi-cubic site of C and the quasi-cubic site of Si.", "HSE06": 2.8, "DD-r²SCAN": 2.94, "HISS": 3.06, "r²SCAN": 2.44}, {"member": "Cl_C–V_Si", "note": "It lies on the quasi-cubic site of C and the quasi-cubic site of Si. Its own record has further notes.", "HSE06": 2.67, "DD-r²SCAN": 2.87, "HISS": 3.09}, {"member": "Sc_Si–V_Si", "note": "It lies on the quasi-cubic site of Si and the quasi-cubic site of Si. Its own record has further notes. It's outside the gap in r²SCAN.", "HSE06": 0.09, "HISS": 0.32, "r²SCAN": -0.15}, {"member": "Ge_Si–V_Si", "note": "It lies on the hexagonal site of Si and the quasi-cubic site of Si.", "HSE06": 1.07, "DD-r²SCAN": 1.21, "HISS": 1.01, "r²SCAN": 0.99}, {"member": "As_Si–V_Si", "note": "It lies on the hexagonal site of Si and the quasi-cubic site of Si.", "HSE06": 1.53, "DD-r²SCAN": 1.61, "HISS": 1.54, "r²SCAN": 1.33}]}, {"quantity": "the mean of the two charges' relaxation energies, in eV", "methods_and_checks": ["DFT, in supercells of 120 to 224 sites, with the screened hybrid HSE06, r²SCAN with 1/ε∞ of exact exchange (DD-r²SCAN), the middle-range hybrid HISS and plain r²SCAN. Each has its own band edges and its own curves, along the line between the two charges' minima. A small v is a vacancy. These missed their lab check: 20 in HSE06, mostly in GaN, were too large by 0.17 eV on average (53% of their mean), as an offset and not a factor, though changes within a host were good to 28%."], "members": [{"member": "V_Si", "note": "It lies on the quasi-cubic site of Si.", "HISS": 0.4, "r²SCAN": 0.32}, {"member": "V_Si–v_C", "note": "It lies on the hexagonal site of C and the hexagonal site of Si. Its own record has further notes.", "HSE06": 0.52, "DD-r²SCAN": 0.5, "r²SCAN": 0.46}, {"member": "V_Si–v_Si", "note": "It lies on the hexagonal site of Si and the quasi-cubic site of Si. Its own record has further notes.", "DD-r²SCAN": 0.35, "r²SCAN": 0.22}, {"member": "V_Si–H_i", "note": "It lies on the quasi-cubic site of Si.", "HSE06": 0.51, "DD-r²SCAN": 0.51}, {"member": "C_Si–V_Si", "note": "It lies on the quasi-cubic site of Si and the quasi-cubic site of Si.", "HSE06": 0.34, "DD-r²SCAN": 0.34, "r²SCAN": 0.3}, {"member": "Mg_Si–V_Si", "note": "It lies on the hexagonal site of Si and the quasi-cubic site of Si.", "HSE06": 0.32, "DD-r²SCAN": 0.33, "HISS": 0.42, "r²SCAN": 0.23}, {"member": "Si_C–V_Si", "note": "It lies on the quasi-cubic site of C and the quasi-cubic site of Si.", "HISS": 0.41, "r²SCAN": 0.31}, {"member": "P_C–V_Si", "note": "It lies on the quasi-cubic site of C and the quasi-cubic site of Si.", "HISS": 0.42, "r²SCAN": 0.34}, {"member": "P_Si–V_Si", "note": "It lies on the quasi-cubic site of Si and the quasi-cubic site of Si.", "HISS": 0.43, "r²SCAN": 0.33}, {"member": "S_C–V_Si", "note": "It lies on the quasi-cubic site of C and the quasi-cubic site of Si.", "HSE06": 0.31, "DD-r²SCAN": 0.33, "r²SCAN": 0.22}, {"member": "Cl_C–V_Si", "note": "It lies on the quasi-cubic site of C and the quasi-cubic site of Si. Its own record has further notes.", "DD-r²SCAN": 0.43, "r²SCAN": 0.31}, {"member": "Sc_Si–V_Si", "note": "It lies on the quasi-cubic site of Si and the quasi-cubic site of Si. Its own record has further notes. r²SCAN's rests on an extended curve.", "HSE06": 0.4, "DD-r²SCAN": 0.42, "HISS": 0.51, "r²SCAN": 0.25}, {"member": "Ge_Si–V_Si", "note": "It lies on the hexagonal site of Si and the quasi-cubic site of Si.", "HISS": 0.4, "r²SCAN": 0.32}, {"member": "As_Si–V_Si", "note": "It lies on the hexagonal site of Si and the quasi-cubic site of Si.", "HISS": 0.43, "r²SCAN": 0.33}]}, {"quantity": "the classical barrier to capturing an electron, in eV, where the level is in the gap and the curves give one under 2.5", "methods_and_checks": ["DFT, in supercells of 120 to 224 sites, with the screened hybrid HSE06, r²SCAN with 1/ε∞ of exact exchange (DD-r²SCAN), the middle-range hybrid HISS and plain r²SCAN. Each has its own band edges and its own curves, along the line between the two charges' minima. A small v is a vacancy. These missed their lab check: half of 16 in HSE06 were 0.12 to 2.3 eV where the measured activation energy is under 0.09, so a high one doesn't show that the real capture is slow."], "members": [{"member": "V_Si", "note": "It lies on the quasi-cubic site of Si. HSE06's rests on an extended curve."}, {"member": "V_Si–v_C", "note": "It lies on the hexagonal site of C and the hexagonal site of Si. Its own record has further notes. HSE06's, DD-r²SCAN's, HISS's and r²SCAN's rest on an extended curve."}, {"member": "V_Si–v_Si", "note": "It lies on the hexagonal site of Si and the quasi-cubic site of Si. Its own record has further notes. HSE06's is over 2.5."}, {"member": "V_Si–H_i", "note": "It lies on the quasi-cubic site of Si. r²SCAN's rests on an extended curve."}, {"member": "C_Si–V_Si", "note": "It lies on the quasi-cubic site of Si and the quasi-cubic site of Si. HSE06's is over 2.5."}, {"member": "Mg_Si–V_Si", "note": "It lies on the hexagonal site of Si and the quasi-cubic site of Si. HSE06's is over 2.5."}, {"member": "Si_C–V_Si", "note": "It lies on the quasi-cubic site of C and the quasi-cubic site of Si. HSE06's, DD-r²SCAN's, HISS's and r²SCAN's rest on an extended curve."}, {"member": "P_C–V_Si", "note": "It lies on the quasi-cubic site of C and the quasi-cubic site of Si. HSE06's rests on an extended curve."}, {"member": "P_Si–V_Si", "note": "It lies on the quasi-cubic site of Si and the quasi-cubic site of Si."}, {"member": "S_C–V_Si", "note": "It lies on the quasi-cubic site of C and the quasi-cubic site of Si. HSE06's, DD-r²SCAN's, HISS's and r²SCAN's rest on an extended curve.", "HSE06": 0.0, "DD-r²SCAN": 0.05, "HISS": 0.05, "r²SCAN": 0.0}, {"member": "Cl_C–V_Si", "note": "It lies on the quasi-cubic site of C and the quasi-cubic site of Si. Its own record has further notes. DD-r²SCAN's rests on an extended curve.", "HSE06": 0.07, "HISS": 0.09, "r²SCAN": 0.03}, {"member": "Sc_Si–V_Si", "note": "It lies on the quasi-cubic site of Si and the quasi-cubic site of Si. Its own record has further notes. HSE06's is over 2.5."}, {"member": "Ge_Si–V_Si", "note": "It lies on the hexagonal site of Si and the quasi-cubic site of Si. HSE06's and r²SCAN's rest on an extended curve."}, {"member": "As_Si–V_Si", "note": "It lies on the hexagonal site of Si and the quasi-cubic site of Si."}]}, {"quantity": "the classical barrier to capturing a hole, in eV, where the level is in the gap and the curves give one under 2.5", "methods_and_checks": ["DFT, in supercells of 120 to 224 sites, with the screened hybrid HSE06, r²SCAN with 1/ε∞ of exact exchange (DD-r²SCAN), the middle-range hybrid HISS and plain r²SCAN. Each has its own band edges and its own curves, along the line between the two charges' minima. A small v is a vacancy. These missed their lab check: half of 16 in HSE06 were 0.12 to 2.3 eV where the measured activation energy is under 0.09, so a high one doesn't show that the real capture is slow."], "members": [{"member": "V_Si", "note": "It lies on the quasi-cubic site of Si."}, {"member": "V_Si–v_C", "note": "It lies on the hexagonal site of C and the hexagonal site of Si. Its own record has further notes."}, {"member": "V_Si–v_Si", "note": "It lies on the hexagonal site of Si and the quasi-cubic site of Si. Its own record has further notes.", "HSE06": 0.04, "DD-r²SCAN": 0.0, "HISS": 0.04}, {"member": "V_Si–H_i", "note": "It lies on the quasi-cubic site of Si. DD-r²SCAN's and HISS's rest on an extended curve."}, {"member": "C_Si–V_Si", "note": "It lies on the quasi-cubic site of Si and the quasi-cubic site of Si."}, {"member": "Mg_Si–V_Si", "note": "It lies on the hexagonal site of Si and the quasi-cubic site of Si. HSE06's rests on an extended curve.", "HSE06": 0.0, "DD-r²SCAN": 0.02, "HISS": 0.01, "r²SCAN": 0.03}, {"member": "Si_C–V_Si", "note": "It lies on the quasi-cubic site of C and the quasi-cubic site of Si."}, {"member": "P_C–V_Si", "note": "It lies on the quasi-cubic site of C and the quasi-cubic site of Si. HSE06's, DD-r²SCAN's, HISS's and r²SCAN's rest on an extended curve."}, {"member": "P_Si–V_Si", "note": "It lies on the quasi-cubic site of Si and the quasi-cubic site of Si."}, {"member": "S_C–V_Si", "note": "It lies on the quasi-cubic site of C and the quasi-cubic site of Si. HSE06's is over 2.5."}, {"member": "Cl_C–V_Si", "note": "It lies on the quasi-cubic site of C and the quasi-cubic site of Si. Its own record has further notes. HSE06's, DD-r²SCAN's and r²SCAN's rest on an extended curve."}, {"member": "Sc_Si–V_Si", "note": "It lies on the quasi-cubic site of Si and the quasi-cubic site of Si. Its own record has further notes. DD-r²SCAN's rests on an extended curve.", "HSE06": 0.06, "DD-r²SCAN": 0.01, "HISS": 0.02}, {"member": "Ge_Si–V_Si", "note": "It lies on the hexagonal site of Si and the quasi-cubic site of Si."}, {"member": "As_Si–V_Si", "note": "It lies on the hexagonal site of Si and the quasi-cubic site of Si. HSE06's, DD-r²SCAN's and HISS's rest on an extended curve."}]}]}